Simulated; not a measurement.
{"subject": "Segregation of O as an interstitial to the coincidence interface of C54 TiSi2(001) with Ru(0001)", "series": ["Guests as interstitials at the coincidence interface of C54 TiSi2(001) with Ru(0001), in which the guest changes", "O as an interstitial at the interfaces of TiSi2 (C54), in which the other material or the faces that meet changes"], "method": "Plane-wave PAW r²SCAN, at a cutoff of 540 eV, with no spin–orbit coupling, zero-point energy or entropy. The periodic cell has 132 sites and one guest for every 0.79 nm² of the interface, 9.5 Å from its images. Its size is fixed, and its second interface, whose atoms are held, is 14.9 Å away across the TiSi2. The learned potential PET-MAD proposed forms at the interface from 66 starts. r²SCAN relaxed 6 of those forms, mostly the likeliest to be lowest. The perfect crystal, in a cell of 96 sites, was searched likewise. The potential also started the guest on the host's sites, with that atom pushed into a hole or onto the face, and in further holes. Forms that DFT found lower from those are included. Throughout, the perfect crystal included, the guest is an added atom. It may prefer another sort of site, which isn't compared here. A guest beside a vacancy wasn't tried, and a large one may lie lower there. Nor was it tried on the sites of the Ru or inside that, where it may lie lower. Relaxations ran to 0.015 eV/Å, looser than the program's default, on 6 k-points with a Gaussian smearing of 0.25 eV. Each energy is a single point on 31 k-points, at a smearing of 0.15 eV, with a search for lower electronic states, extrapolated to no smearing. In those the program solves a few k-points and interpolates to the rest, which isn't its default, and the search's trials take a coarser mesh. The other cells' meshes are about as dense. The other methods are such single points on r²SCAN's lowest structures, scaled to their own volume of TiSi2: PBEsol (510 eV, lengths × 0.996) and RPBE (510 eV, lengths × 1.0114). Neighbours are an element's atoms up to 1.25 times as far as its nearest. A segregation energy is a form's energy less that of the guest's lowest form in the perfect crystal, so a negative one means that the interface binds it. Whether the guest would dissolve or precipitate isn't tested.", "known_errors": "In our tests on 6 cases at interfaces, twice the area moved the lowest segregation energy by 0.04 eV on average (8% of the mean size, and at most 0.11 eV), and the change in the work of separation by 0.07 eV on average (8% of the mean size, and at most 0.18 eV). Harder searches on other potentials found a form over 0.05 eV lower, in the bulk or at the interface, in none of 20 random cases, and on the faces in 4 of 20. None of those tests had a compound wire or SiO2. An added guest in a conducting compound has many forms. ", "lab_check": "Too few measurements could be compared to pass or fail our segregation energies at interfaces. Against the only one, a loosely measured enthalpy at Al's interface with Al₂O₃, r²SCAN bound the guest too weakly, by 57% of the measured size.", "clean_interface": {"method": "r²SCAN", "surface_cells_of_wire_and_partner": [1, 3], "angle_between_their_shortest_lattice_vectors_deg": 29.9, "wire_strain_percent": 0, "partner_principal_strains_percent": [2.0, 1.4], "wire_thickness_A": 14.9, "partner_thickness_A": 8.4, "wire_atoms_in_a_full_layer": 12, "wire_atoms_added_at_the_interface": 0, "wires_outer_layers": [{"atoms": 12, "spacing_from_the_partners_first_layer_A": 1.99}], "pairs_across_the_interface": {"Si-Ru": {"shortest_A": 2.45, "within_3.08_A": {"pairs_per_nm2": 30.5, "mean_A": 2.51}}, "Ti-Ru": {"shortest_A": 2.61, "within_3.67_A": {"pairs_per_nm2": 15.3, "mean_A": 2.63}}}, "work_of_separation_J_m2": 4.92, "work_of_parting_one_layer_within_the_wire_J_m2": 3.43, "found_by": "learned potentials' searches over translations and the number of the wire's formula units, with the lowest forms relaxed in r²SCAN. The orientation and termination were chosen, and the interface was kept sharp."}, "in_the_perfect_crystal": [{"form": "interstitial", "r²SCAN": {"nearest_site_of_the_clean_cell_A": 1.44, "guest_to_neighbours_A": {"Si": [1.75, 1.76], "Ti": [1.94, 2.35, 2.35]}, "guest_Voronoi_volume_A3": 9.5, "largest_move_of_the_host_A": 0.37, "guest_Bader_charge_e": -1.71}}, {"form": "interstitial", "r²SCAN": {"nearest_site_of_the_clean_cell_A": 1.26, "guest_to_neighbours_A": {"Si": [1.68, 1.68], "Ti": [2.24, 2.24]}, "guest_Voronoi_volume_A3": 9.8, "largest_move_of_the_host_A": 0.45, "guest_Bader_charge_e": -1.77, "above_the_lowest_eV": 0.04}}], "at_the_interface": [{"form": "interstitial, 2.1 Å from the plane", "such_places_per_nm2": 5.09, "r²SCAN": {"nearest_site_of_the_clean_cell_A": 1.6, "guest_to_neighbours_A": {"Si": [1.78, 1.8], "Ti": [1.94, 2.07]}, "guest_Voronoi_volume_A3": 9.2, "largest_move_of_the_host_A": 0.28, "guest_Bader_charge_e": -1.69, "segregation_energy_eV": -0.56}}, {"form": "interstitial, 2.1 Å from the plane", "such_places_per_nm2": 5.09, "r²SCAN": {"nearest_site_of_the_clean_cell_A": 1.29, "guest_to_neighbours_A": {"Si": [1.68, 1.71], "Ti": [2.18, 2.24]}, "guest_Voronoi_volume_A3": 9.8, "largest_move_of_the_host_A": 0.45, "guest_Bader_charge_e": -1.76, "segregation_energy_eV": -0.42}}, {"form": "interstitial, 2.1 Å from the plane", "such_places_per_nm2": 5.09, "r²SCAN": {"nearest_site_of_the_clean_cell_A": 1.27, "guest_to_neighbours_A": {"Si": [1.67, 1.71], "Ti": [2.2, 2.24]}, "guest_Voronoi_volume_A3": 9.8, "largest_move_of_the_host_A": 0.46, "guest_Bader_charge_e": -1.76, "segregation_energy_eV": -0.4}}, {"form": "interstitial, 2.1 Å from the plane", "such_places_per_nm2": 5.09, "r²SCAN": {"nearest_site_of_the_clean_cell_A": 1.59, "guest_to_neighbours_A": {"Si": [1.77, 1.81], "Ti": [1.99, 2.0]}, "guest_Voronoi_volume_A3": 9.3, "largest_move_of_the_host_A": 0.32, "guest_Bader_charge_e": -1.68, "segregation_energy_eV": -0.35}}, {"form": "interstitial, 1.1 Å from the plane", "such_places_per_nm2": 5.09, "r²SCAN": {"nearest_site_of_the_clean_cell_A": 1.46, "guest_to_neighbours_A": {"Si": [1.8, 1.85], "Ti": [1.94, 2.21], "Ru": [2.22]}, "guest_Voronoi_volume_A3": 9.7, "largest_move_of_the_host_A": 0.38, "guest_Bader_charge_e": -1.62, "segregation_energy_eV": -0.19}}, {"form": "interstitial, 0.8 Å from the plane", "such_places_per_nm2": 5.09, "r²SCAN": {"nearest_site_of_the_clean_cell_A": 1.56, "guest_to_neighbours_A": {"Si": [1.77, 1.78], "Ti": [1.94], "Ru": [2.03]}, "guest_Voronoi_volume_A3": 9.7, "largest_move_of_the_host_A": 0.3, "guest_Bader_charge_e": -1.6, "segregation_energy_eV": -0.18}}], "lowest_form": {"segregation_energy_eV": {"r²SCAN": -0.56, "PBEsol": -0.57, "RPBE": -0.55}, "agreement": "The methods agree on the sign. In r²SCAN, PBEsol and RPBE the interface binds the guest. They span 0.02 eV, or 4% of the largest."}, "cohesion": {"method": "The cell is parted between its two materials by 13 Å of vacuum, with a dipole correction, and relaxed. The change in the work of separation is the guest's energy on the faces less that in its lowest form at the interface (Rice and Wang's measure), so a positive one strengthens it and a negative one embrittles it. This is ideal brittle parting, with no plasticity, and it matters only as far as the guest gathers there. r²SCAN relaxed 9 of the potential's forms on the faces. The two materials stay joined at the cell's second interface.", "lab_check": "This sort missed its lab check, of the sign of a guest's effect on adhesion. With the guest in the lowest form that counted on either face, r²SCAN (in some cases r²SCAN+rVV10) had the right sign in 12 of 13 cases where it lowers a measured adhesion, and in 6 of 11 where it raises one (3 of 11 before we found values on oxides' faces unsound, and stopped counting them). With the guest kept on the wire's face those were 9 of 13 and 9 of 11. Most of the measurements are loose, and a bare face can be far more reactive than a real one.", "with_the_guest_on_the_face_of_the_wire": {"form": "added, 1.1 Å beyond the outermost plane of the face of TiSi2, with an atom or more of the host on another's site", "r²SCAN": {"site_without_the_guest": {"neighbours": "3 Si at a mean 2.55 Å and 4 Ti at a mean 2.71 Å"}, "guest_to_the_pushed_atom_A": 3.49, "guest_off_that_site_A": 2.01, "guest_to_neighbours_A": {"Si": [1.69], "Ti": [2.0, 2.07]}, "largest_move_of_the_host_but_for_the_pushed_atom_A": 2.44, "guest_Bader_charge_e": -1.52, "change_in_work_function_eV": 0.29, "segregation_energy_eV": -3.08}, "change_in_work_of_separation_eV_per_guest": {"r²SCAN": -2.52, "PBEsol": -2.31, "RPBE": -2.52}, "at_this_coverage": {"r²SCAN": {"J_m2": -0.51, "percent_of_the_clean_work": -10.4}}, "agreement": "The methods agree on the sign. In r²SCAN, PBEsol and RPBE it lowers the work of separation of the interface. They span 0.21 eV, or 8% of the largest."}, "with_the_guest_on_the_face_of_the_other_material": {"form": "added, 1.1 Å beyond the outermost plane of the face of Ru", "r²SCAN": {"guest_to_neighbours_A": {"Ru": [1.99, 1.99, 1.99]}, "largest_move_of_the_host_A": 0.13, "guest_Bader_charge_e": -0.93, "change_in_work_function_eV": 0.1, "segregation_energy_eV": -2.07}, "change_in_work_of_separation_eV_per_guest": {"r²SCAN": -1.51, "PBEsol": -1.57, "RPBE": -1.55}, "at_this_coverage": {"r²SCAN": {"J_m2": -0.31, "percent_of_the_clean_work": -6.3}}, "agreement": "The methods agree on the sign. In r²SCAN, PBEsol and RPBE it lowers the work of this parting, which isn't the easiest. They span 0.06 eV, or 4% of the largest."}, "notes_on_the_results": {"doubts": ["The clean TiSi2 parts more easily within itself, so this isn't where the joint would break, and its own atoms may also gain by staying on the other face."]}}, "structure": {"about": "The lowest form at the interface, relaxed in r²SCAN, in Å, from the guest outwards. The interface is normal to z.", "cell": [[9.515, 0.0, 0.0], [4.715, 8.265, 0.0], [-1.969, -2.081, 23.231]], "atoms": "O 0.00 0.00 0.00; Si -1.15 -0.58 -1.22; Si 1.30 -0.50 1.15; Ti -1.25 1.09 1.00; Ti 1.42 1.01 -1.13; Si -1.12 -2.09 1.24; Si 1.49 -1.86 -1.23; Si 1.29 2.34 1.16; Si -1.02 2.48 -1.17; Ru 0.44 0.89 3.06; Ti -0.99 -3.15 -1.09; Ti 0.22 -1.09 -3.31; Ti 1.30 -3.15 0.92; Ru -1.93 -0.50 2.96; Ru 0.45 -1.86 3.06; Ti -3.34 0.97 -1.11; Si 0.14 1.65 -3.26; Si -3.53 -0.40 1.12; Ti 3.56 0.94 0.92; Si 3.74 -0.46 -1.16; Si -3.37 -1.75 -1.11; Si -2.13 0.37 -3.32; Si 1.31 3.69 -1.14; Si -1.14 3.80 1.13; Si 2.62 0.32 -3.29; Ru 2.84 -0.48 3.08; Ru -1.98 2.31 3.04; Si 3.80 2.40 -1.12; Si -2.21 -2.49 -3.27; Ru 2.82 2.26 3.08; Ru 0.41 3.67 3.05; Ti -3.50 -3.17 0.96; Si 2.59 -2.50 -3.31; Ru -1.96 -3.28 3.15; Ti -2.21 3.06 -3.31; Si 0.25 -3.80 -3.27; Ti 2.56 3.05 -3.26; Si 3.60 3.68 1.13; Ru 2.81 -3.23 3.09; Ru -1.16 0.89 5.14; Ru 1.22 -0.48 5.19; Si 0.23 0.33 -5.41; Ru -4.32 -1.86 3.07; Ru -1.15 -1.86 5.19; Ti -4.53 -1.07 -3.27; Ru 1.21 2.27 5.19; Ti -2.18 -1.08 -5.41; Si 0.18 -2.48 -5.41; Ru 5.15 0.89 3.10; Ti 2.58 -1.07 -5.41; Si -2.22 1.67 -5.43; Si 4.91 1.65 -3.26; Si 2.54 1.67 -5.40; Ti 0.18 3.06 -5.41; Si -5.83 -1.84 1.12; Ru 1.23 -3.24 5.18; Ru -3.52 -0.48 5.19; Ru 3.60 0.89 5.19; Si 5.93 2.32 1.11; Ru -1.17 3.65 5.20; Ti -5.73 -3.16 -1.11; Ru -3.55 2.26 5.20; Si -4.50 -3.80 -3.28; Ru 5.17 3.66 3.04; Ru -3.55 -3.24 5.19; Si 6.09 3.69 -1.16; Ru 3.59 3.64 5.22; Ru 0.41 0.89 7.28; Si 4.98 0.32 -5.40; Si 2.59 4.44 -5.40; Si -4.58 -2.47 -5.40; Ru 0.44 -1.86 7.26; Ru -1.94 -0.48 7.25; Ti -0.99 0.99 -7.54; Si 1.35 -0.40 -7.54; Si -0.94 -1.74 -7.54; Ru 2.81 -0.49 7.26; Ru -1.96 2.26 7.25; Ti 4.94 3.05 -5.40; Si 1.42 2.39 -7.53; Ru -5.91 -1.87 5.21; Ru 2.80 2.26 7.26; Ru -1.94 -3.24 7.28; Ti 1.40 -3.14 -7.54; Si -3.41 -0.40 -7.54; Ti 3.76 0.99 -7.53; Si -1.05 3.73 -7.55; Ru -4.34 0.89 7.29; Ru 0.46 -4.62 7.26; Si 3.82 -1.74 -7.53; Ru -4.31 -1.86 7.26; Ti -3.35 -3.14 -7.53; Si 3.70 3.73 -7.54; Ru 1.23 -0.47 9.39; Ru -1.15 0.90 9.43; Ru -1.16 -1.87 9.35; Ru -4.30 -4.62 7.26; Ru 1.20 2.26 9.35; Si -1.05 -0.39 -9.65; Ti 1.37 1.00 -9.69; Si 1.43 -1.75 -9.66; Si -0.97 2.38 -9.66; Si 6.17 2.39 -7.54; Ru -3.53 -0.47 9.39; Ru 1.25 -3.24 9.43; Ru 3.61 0.90 9.43; Si 7.34 4.44 -5.43; Ti -0.99 -3.14 -9.69; Ru -3.56 2.26 9.35; Ti -3.39 1.00 -9.69; Si 3.70 -0.39 -9.65; Si -3.33 -1.76 -9.66; Ru -6.70 -3.25 7.28; Si 1.30 3.75 -9.65; Ru -1.13 -4.61 9.39; Ru -3.51 -3.24 9.43; Si 3.79 2.38 -9.66; Ru -5.91 -1.87 9.35; Si 0.50 -1.80 11.32; Si -1.85 -0.50 11.33; Ti 0.53 0.90 11.50; Ti -5.75 -3.13 -9.69; Si 2.91 -0.50 11.33; Si -1.90 2.34 11.32; Si 2.86 2.34 11.32; Si 6.06 3.75 -9.65; Ru -5.89 -4.61 9.39; Ti -1.83 -3.23 11.50; Si -4.26 -1.80 11.32; Si 0.55 -4.63 11.33; Ti -4.23 0.90 11.50; Si -4.20 -4.63 11.33; Ti -6.59 -3.23 11.50"}, "run_times": ["relaxations with the learned potential PET-MAD, which propose the guest's sites, 4 runs (96 to 132 atoms): 152 to 348 s each on 16 vCPUs (AMD EPYC, Intel Xeon).", "r²SCAN relaxation, 18 runs (96 to 133 atoms): 93 to 499 s each on 8 vCPUs (AMD EPYC, Intel Xeon).", "r²SCAN single point, with a search for lower electronic states, in the DFT code, 3 runs (96 to 97 atoms): 325 to 349 s each on 8 vCPUs (AMD EPYC).", "PBEsol stresses of the perfect crystal, for its lattice, in the DFT code (6 atoms): 76 s on 16 vCPUs (AMD EPYC).", "PBEsol single point, with a search for lower electronic states, in the DFT code, 2 runs (96 to 97 atoms): 181 to 206 s each on 8 vCPUs (AMD EPYC).", "RPBE stresses of the perfect crystal, for its lattice, in the DFT code (6 atoms): 59 s on 16 vCPUs (AMD EPYC).", "RPBE single point, with a search for lower electronic states, in the DFT code, 2 runs (96 to 97 atoms): 165 to 172 s each on 8 vCPUs (AMD EPYC).", "r²SCAN single point, with a search for lower electronic states, in the DFT code, 4 runs (132 to 133 atoms): 42 to 86 s each on one H200.", "r²SCAN single point, with a search for lower electronic states, in the DFT code, 6 runs (133 atoms): 493 to 941 s each on 16 vCPUs (AMD EPYC, Intel Xeon).", "PBEsol single point, with a search for lower electronic states, in the DFT code, 5 runs (132 to 133 atoms): 24 to 33 s each on one H200.", "RPBE single point, with a search for lower electronic states, in the DFT code, 5 runs (132 to 133 atoms): 20 to 29 s each on one H200.", "r²SCAN relaxation, 9 runs (132 to 133 atoms): 15 to 28 s each on one H200.", "r²SCAN relaxation (132 atoms): 399 s on 16 vCPUs (AMD EPYC).", "r²SCAN relaxation, 2 runs (132 to 133 atoms): 24 to 26 s each on one H100.", "r²SCAN single point, with a search for lower electronic states, in the DFT code (133 atoms): 133 s on one H100.", "PBEsol single point, with a search for lower electronic states, in the DFT code (133 atoms): 42 s on one H100.", "RPBE single point, with a search for lower electronic states, in the DFT code (133 atoms): 32 s on one H100."]}